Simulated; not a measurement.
{"film": "phosphosilicate glass with one P to eight Si", "guest": "Ge", "method": "Plane-wave PAW DFT in our DFT code, at Γ, in fixed periodic cells with one added atom of the guest. Many starts were proposed by a learned potential, and r²SCAN found every structure here, with a cutoff of 330 eV, coarse grids and a held total spin. Energies are single points at those structures, with a free spin and the program's search for lower electronic states, in r²SCAN, r²SCAN+rVV10 and PBEsol at 570 eV, and in HSE06 and DD-PBE0 at 510 eV. (The cutoffs are smooth, and the program's warnings quote their upper ends, 10% higher.) Another method may prefer another site, spin or path than r²SCAN's. DD-PBE0 is PBE0 with 1/ε∞ of exact exchange, here 0.46. A full shell with a wide gap was tested for a magnetic state only in r²SCAN. There is no spin–orbit coupling, and no thermal or zero-point term. A cell's highest filled and lowest empty Kohn–Sham levels are given where they lie at the guest, shifted for its images, which can put them outside the gap.", "cells": "The film is modelled by 5 periodic cells, with no surface, which were chosen from 12 for a low energy and a wide gap. Each was built from chosen groups, with no dangling bond, by Wooten, Winer and Weaire's bond switching on our own rough springs, at a chosen 2.2 g/cm³, so its chemistry is assumed, and a deposited film has more defects. The learned potential PET-MAD-S 1.6 then relaxed each, with or without a brief anneal, and kept whichever of 50 or more local disturbances lowered it, and r²SCAN+rVV10 relaxed it to zero stress. This record uses 3 of them.", "check_against_measurements": "We found no measured energy of solution or charge level to check these against. Ten ions' bonds in silica, two silicate glasses and As₂Se₃ were a mean of 3.7% from those in X-ray absorption, and mostly too long, which missed our mark of 3%. The measured ions have compensating charges nearby, which these lack, and six are in a glass of another composition.", "known_errors": "Cells scatter by a median 0.14 eV, and in 10 trials another seed's first search moved the stablest energy by a mean of 0.15 eV (each about 6% of a typical one), and at worst by 0.65 eV. In cells four times as large, 9 energies at charge +1 moved by a mean of 0.02 eV (about 1%), 16 at +2 by 0.10 eV (2%), and 10 at higher charges by 0.25 eV (5%), and at worst by 0.53 eV. About a tenth of charged sites have a potential that is centred away from the guest, and can be further off. VASP's r²SCAN, at the same structures, differed from 21 energies of solution by a mean of 0.04 eV (1.5%). A search twice as hard found a site over 0.1 eV lower for 16 of 81 charges, and ended that much higher for 3. Real films have rarer and deeper sites, and other defects, than a few small cells do, and their density may differ.", "film_alone": {"atoms_in_a_cell": {"Si": 32, "P": 4, "O": 74}, "density_g_per_cm3": 2.31, "r²SCAN_permittivity_at_Γ_as_a_median_of_three_cells": {"static": 4.0, "optical": 2.19}, "gap_at_Γ_eV": {"r²SCAN": 6.0, "r²SCAN+rVV10": 5.88, "PBEsol": 5.3, "HSE06": 7.1, "DD-PBE0": 10.04}}, "definitions": "An energy of solution is that of moving one atom from its own crystal (diamond-type Ge, relaxed in each semilocal method on a dense mesh), or from the vacuum, to the lowest site found in a cell. Any electrons go to or from the middle of that method's gap. A real contact sets another Fermi level, and each eV higher adds the charge × 1 eV, so a negative energy needn't mean that the metal dissolves. A charge is the whole cell's, and needn't be the guest's oxidation state. Its images are corrected by Kumagai and Oba's scheme. Charges from 0 to +3 were tried. A learned potential relaxed over 100 starts in a cell, in its voids and its bonds, and at each charge r²SCAN relaxed the lowest few and some others. In cell 2 r²SCAN also started from low sites found there for Al. The guest replaces no atom, so a slow reaction with the film could end lower. A charge has values only if r²SCAN leaves no loose electron, hole or spin in the film in at least half of the cells, though the film's own bonds may take up or give a pair of electrons. A level under 0 or over the gap lies in a band. Two of the film's atoms count as bonded up to 0.33 Å over their covalent radii's sum, unless both are Si, Ge, B or P and they share two or more N, O or C neighbours. A bond is listed as broken or made only if their distance also changes by over 0.5 Å, and a metal's contacts with metals, Si or Ge aren't listed.", "stablest_charge_at_mid-gap": {"r²SCAN": "0", "r²SCAN+rVV10": "0", "PBEsol": "0", "HSE06": "0", "DD-PBE0": "+2"}, "its_mean_energy_of_solution_eV": {"from_its_crystal": {"r²SCAN": 1.66, "r²SCAN+rVV10": 1.52, "PBEsol": 1.53}, "from_the_free_atom": {"r²SCAN": -2.22, "r²SCAN+rVV10": -2.53, "PBEsol": -2.62, "HSE06": -1.92, "DD-PBE0": -2.02}}, "references'_moments_μB": {"the_free_atom": 2.0}, "mean_charge_levels_over_the_valence_edge_eV": {"r²SCAN": {"+3/+2": -1.27, "+2/0": 2.34}, "r²SCAN+rVV10": {"+3/+2": -1.28, "+2/0": 2.33}, "PBEsol": {"+3/+2": -1.52, "+2/0": 2.05}, "HSE06": {"+3/+2": -0.47, "+2/0": 3.26}, "DD-PBE0": {"+3/+2": 1.28, "+2/0": 5.15}}, "methods_agree_on": {"the_stablest_charge": false, "the_sign_from_its_crystal": true, "the_sign_from_the_free_atom": true}, "by_charge": {"0": {"mean_from_its_crystal_eV": {"r²SCAN": 1.66, "r²SCAN+rVV10": 1.52, "PBEsol": 1.53}, "mean_from_the_free_atom_eV": {"r²SCAN": -2.22, "r²SCAN+rVV10": -2.53, "PBEsol": -2.62, "HSE06": -1.92, "DD-PBE0": -1.77}, "r²SCAN_lowest_sites": {"cell 1": {"from_its_crystal_eV": 1.36, "film's_bonds_changed": {"broken": {"P–O": 1}}, "neighbours_Å": "O 1.81, O 1.93, O 1.98", "guest's_Bader_charge_e": 1.43, "cell's_moment_μB": 0, "highest_filled_level": {"over_the_film's_valence_edge_eV": 1.33, "share_on_the_guest": 0.26}, "atoms_within_3.6_Å_of_the_guest_xyz": "O -0.43 -1.24 -1.25; O -1.55 -0.48 1.05; O 1.14 -1.43 0.77; P 0.75 -2.53 1.69; Si -1.17 -1.22 -2.64; O -2.60 1.73 -0.75; P -2.07 -1.55 2.03; O 0.85 2.93 -1.23; O 0.56 1.83 2.80; O -1.66 2.60 1.49; O -0.53 -2.31 2.51; O -2.35 -0.10 -2.71"}, "cell 2": {"from_its_crystal_eV": 1.9, "film's_bonds_changed": {"broken": {"P–O": 1}}, "neighbours_Å": "O 1.80, O 1.88", "guest's_Bader_charge_e": 1.4, "cell's_moment_μB": 0, "highest_filled_level": {"over_the_film's_valence_edge_eV": 1.56, "share_on_the_guest": 0.09}, "lowest_empty_level": {"over_the_film's_valence_edge_eV": 5.69, "share_on_the_guest": 0.56}, "atoms_within_3.6_Å_of_the_guest_xyz": "O 0.85 1.58 0.01; O 0.57 -0.30 -1.77; O 2.18 -1.23 0.39; O -1.75 0.39 -1.92; P -0.42 0.14 -2.92; Si 0.40 3.11 0.05; O 0.53 -3.11 -0.83; Si 2.04 -2.65 -0.45; O -1.08 3.31 -0.59; O 2.17 -0.16 2.80; Si 3.13 -0.63 1.59"}, "cell 3": {"from_its_crystal_eV": 1.7, "film's_bonds_changed": {"broken": {"P–O": 1}}, "neighbours_Å": "O 1.85, O 1.90, O 2.19", "guest's_Bader_charge_e": 1.4, "cell's_moment_μB": 0, "highest_filled_level": {"over_the_film's_valence_edge_eV": 1.46, "share_on_the_guest": 0.19}, "lowest_empty_level": {"over_the_film's_valence_edge_eV": 5.83, "share_on_the_guest": 0.47}, "atoms_within_3.6_Å_of_the_guest_xyz": "O 0.07 0.62 -1.74; O -1.84 -0.47 0.09; O -0.25 -2.03 -0.76; P -1.99 -1.92 -0.50; Si 0.87 1.93 -2.19; O 1.55 2.54 -0.82; O 2.26 -2.09 -0.29; O 1.76 1.82 2.03; O -0.18 0.57 3.21; Si 1.01 -3.06 -0.62; O -2.40 -1.56 -2.02; O -0.44 3.21 1.45"}}}, "+1": {"mean_from_its_crystal_eV": {"r²SCAN": 2.56, "r²SCAN+rVV10": 2.38, "PBEsol": 2.53}, "mean_from_the_free_atom_eV": {"r²SCAN": -1.32, "r²SCAN+rVV10": -1.68, "PBEsol": -1.62, "HSE06": -1.41, "DD-PBE0": -1.7}, "r²SCAN_lowest_sites": {"cell 1": {"from_its_crystal_eV": 2.55, "charge_correction_in_that_eV": 0.38, "film's_bonds_changed": "none", "neighbours_Å": "O 1.95, O 2.42", "guest's_Bader_charge_e": 0.82, "cell's_moment_μB": 1.0, "guest's_Hirshfeld_moment_μB": 0.73, "highest_filled_level": {"over_the_film's_valence_edge_eV": 2.28, "share_on_the_guest": 0.71}, "lowest_empty_level": {"over_the_film's_valence_edge_eV": 4.19, "share_on_the_guest": 0.66}, "atoms_within_3.6_Å_of_the_guest_xyz": "O -1.21 -0.92 1.23; O 1.64 0.25 1.75; O 2.20 1.52 -1.02; O -2.46 0.21 -1.53; Si 1.48 1.80 2.39; O 1.48 2.80 1.14; P -1.75 -1.41 2.51; Si 1.65 2.94 -0.46; O -0.58 0.92 -3.27; Si 3.10 -0.54 1.46; O 0.27 3.23 -1.23; O 3.44 -0.54 -0.12; O 1.37 -3.20 0.47; O -0.45 -3.26 -1.37"}, "cell 2": {"from_its_crystal_eV": 2.48, "charge_correction_in_that_eV": 0.4, "film's_bonds_changed": "none", "neighbours_Å": "O 1.97", "guest's_Bader_charge_e": 0.81, "cell's_moment_μB": 1.0, "guest's_Hirshfeld_moment_μB": 0.79, "highest_filled_level": {"over_the_film's_valence_edge_eV": 2.24, "share_on_the_guest": 0.76}, "lowest_empty_level": {"over_the_film's_valence_edge_eV": 3.73, "share_on_the_guest": 0.68}, "atoms_within_3.6_Å_of_the_guest_xyz": "O 1.11 -1.63 -0.05; O 2.02 1.32 1.11; O -0.17 2.51 1.07; O -3.04 0.35 -0.74; P 0.99 -2.95 0.66; Si 1.42 2.83 1.06; O -0.40 -3.08 1.31; O -1.72 2.13 -2.08"}, "cell 3": {"from_its_crystal_eV": 2.64, "charge_correction_in_that_eV": 0.4, "film's_bonds_changed": {"broken": {"Si–O": 1}, "made": {"Si–O": 1}}, "neighbours_Å": "O 1.93", "guest's_Bader_charge_e": 0.81, "cell's_moment_μB": 1.0, "guest's_Hirshfeld_moment_μB": 0.79, "highest_filled_level": {"over_the_film's_valence_edge_eV": 2.11, "share_on_the_guest": 0.76}, "lowest_empty_level": {"over_the_film's_valence_edge_eV": 3.12, "share_on_the_guest": 0.7}, "atoms_within_3.6_Å_of_the_guest_xyz": "O 0.64 -1.82 0.01; O -0.92 2.55 -0.59; O 0.88 1.66 2.19; P 0.18 -3.17 -0.46; O 1.25 -0.75 2.90; O -1.26 1.32 -2.80; Si 2.04 0.65 2.72; O -1.24 -3.09 -1.04"}}}, "+2": {"mean_from_its_crystal_eV": {"r²SCAN": 2.97, "r²SCAN+rVV10": 2.75, "PBEsol": 2.74}, "mean_from_the_free_atom_eV": {"r²SCAN": -0.91, "r²SCAN+rVV10": -1.31, "PBEsol": -1.41, "HSE06": -1.35, "DD-PBE0": -2.02}, "r²SCAN_lowest_sites": {"cell 1": {"from_its_crystal_eV": 3.03, "charge_correction_in_that_eV": 1.31, "film's_bonds_changed": {"broken": {"Si–O": 2}, "made": {"Si–O": 2}}, "neighbours_Å": "O 1.78, O 1.96", "guest's_Bader_charge_e": 1.46, "cell's_moment_μB": 0, "lowest_empty_level": {"over_the_film's_valence_edge_eV": 3.15, "share_on_the_guest": 0.6}, "atoms_within_3.6_Å_of_the_guest_xyz": "O -0.12 1.40 1.10; O -1.02 -1.05 1.30; O -2.15 0.65 -1.28; Si 1.07 1.91 2.07; O -0.12 -2.85 -1.25; O 2.12 0.66 2.23; O 2.49 1.93 -0.87; O 1.63 -2.77 0.65; P -1.51 -1.09 2.70; O -0.26 1.28 -3.07; Si -1.75 1.63 -2.57; O 0.29 -1.25 -3.28"}, "cell 2": {"from_its_crystal_eV": 3.52, "charge_correction_in_that_eV": 1.54, "film's_bonds_changed": {"broken": {"Si–O": 1}, "made": {"Si–O": 1}}, "neighbours_Å": "O 1.72", "guest's_Bader_charge_e": 1.45, "cell's_moment_μB": 0, "lowest_empty_level": {"over_the_film's_valence_edge_eV": 2.3, "share_on_the_guest": 0.68}, "atoms_within_3.6_Å_of_the_guest_xyz": "O 1.36 -0.65 0.82; O -1.15 0.84 2.27; O 1.41 1.65 -1.75; O 0.51 2.60 1.33; O -1.10 2.10 -2.03; Si 2.27 -1.44 1.96; Si -0.18 2.08 2.68; Si 0.32 2.85 -2.05"}, "cell 3": {"from_its_crystal_eV": 2.36, "charge_correction_in_that_eV": 1.31, "film's_bonds_changed": {"broken": {"Si–O": 2}, "made": {"Si–O": 2}}, "neighbours_Å": "O 1.81, O 1.94", "guest's_Bader_charge_e": 1.45, "cell's_moment_μB": 0, "highest_filled_level": {"over_the_film's_valence_edge_eV": -1.26, "share_on_the_guest": 0.38}, "lowest_empty_level": {"over_the_film's_valence_edge_eV": 3.45, "share_on_the_guest": 0.59}, "atoms_within_3.6_Å_of_the_guest_xyz": "O -1.46 -0.97 -0.44; O 1.35 -1.39 -0.15; O 0.35 1.27 -2.22; O -2.01 1.97 0.56; Si -2.41 -1.45 0.79; O -1.43 -2.01 1.93; O 1.88 2.57 -0.47; O 0.78 -1.16 2.90; O 0.30 2.77 1.62; P 2.18 -2.25 -1.05; Si 1.74 2.14 -2.00; Si 1.85 2.78 1.13; O -3.26 -0.20 1.37"}}}, "+3": {"mean_from_its_crystal_eV": {"r²SCAN": 7.24, "r²SCAN+rVV10": 6.97, "PBEsol": 6.91}, "mean_from_the_free_atom_eV": {"r²SCAN": 3.36, "r²SCAN+rVV10": 2.91, "PBEsol": 2.76, "HSE06": 2.67, "DD-PBE0": 1.72}, "r²SCAN_lowest_sites": {"cell 1": {"from_its_crystal_eV": 7.8, "charge_correction_in_that_eV": 3.19, "film's_bonds_changed": {"broken": {"Si–O": 2}, "made": {"Si–O": 2}}, "neighbours_Å": "O 1.73, O 1.82, O 1.98", "guest's_Bader_charge_e": 1.93, "cell's_moment_μB": 1.0, "guest's_Hirshfeld_moment_μB": 0.54, "lowest_empty_level": {"over_the_film's_valence_edge_eV": -1.69, "share_on_the_guest": 0.51}, "atoms_within_3.6_Å_of_the_guest_xyz": "O 0.21 1.44 0.94; O -0.69 -1.08 1.29; O -1.57 0.50 -1.10; Si 1.49 1.80 1.97; O 0.41 -2.82 -1.23; O 2.37 0.44 2.01; P -1.15 -1.15 2.74; O 0.25 1.11 -2.99; Si -1.22 1.52 -2.54; Si -3.24 0.19 -0.83; O -3.43 -0.30 0.73; O 2.11 -2.81 0.69"}, "cell 2": {"from_its_crystal_eV": 7.52, "charge_correction_in_that_eV": 3.18, "film's_bonds_changed": {"broken": {"Si–O": 2, "P–O": 1}, "made": {"Si–O": 2}}, "neighbours_Å": "O 1.72, O 1.74, O 1.81, O 1.82", "guest's_Bader_charge_e": 2.58, "cell's_moment_μB": 1.0, "guest's_Hirshfeld_moment_μB": 0.02, "lowest_empty_level": {"over_the_film's_valence_edge_eV": 0.19, "share_on_the_guest": 0.04}, "atoms_within_3.6_Å_of_the_guest_xyz": "O 0.19 -1.58 -0.65; O -1.14 0.94 -0.91; O -0.57 -0.17 1.71; O 1.40 1.17 0.01; O 2.09 -1.34 0.98; Si 1.70 -2.18 -0.38; O -0.36 2.79 0.67; Si -1.69 2.34 -0.26; P 1.11 2.68 0.16; P -0.75 -0.63 3.16; O 2.62 -1.66 -1.60"}, "cell 3": {"from_its_crystal_eV": 6.39, "charge_correction_in_that_eV": 3.13, "film's_bonds_changed": {"broken": {"Si–O": 2}, "made": {"Si–O": 2}}, "neighbours_Å": "O 1.76, O 1.82, O 1.99", "guest's_Bader_charge_e": 1.95, "cell's_moment_μB": 1.0, "guest's_Hirshfeld_moment_μB": 0.52, "lowest_empty_level": {"over_the_film's_valence_edge_eV": -0.81, "share_on_the_guest": 0.49}, "atoms_within_3.6_Å_of_the_guest_xyz": "O -1.45 -0.99 -0.13; O 1.38 -1.18 0.05; O 0.47 0.90 -1.71; O 1.88 1.91 0.13; O -1.78 1.91 1.10; Si -2.19 -1.58 1.25; Si 1.86 1.92 -1.47; P 2.20 -2.19 -0.76; O -2.62 -0.30 2.14; O -1.13 -2.50 2.01; Si -0.19 0.92 -3.30; O 0.54 2.81 2.14"}}}}, "doubts": ["Some of these results are doubtful; see the notes after them."], "notes_on_the_results": {"doubts": ["No lower charge than the stablest was tried.", "At charge +1 in cell 3, the film ends 0.07 eV lower in r²SCAN once the guest is taken out again, and that gain isn't counted."]}, "run_times": ["the guest's starting places, by geometry alone, 3 runs: 29 to 35 s each on 4 vCPUs (Intel Xeon).", "relaxations with a learned potential, and not DFT, 24 runs (111 atoms): 6 to 28 s each on one shared H100.", "relaxations at each charge, in r²SCAN at the searches' cutoff, in our DFT code, 3 runs (111 atoms): 1,497 to 3,244 s each on 8 vCPUs (AMD EPYC, Intel Xeon).", "relaxations at each charge, in r²SCAN at the searches' cutoff, in our DFT code, 6 runs (111 atoms): 57 to 646 s each on 4 vCPUs (AMD EPYC 9755).", "single points in r²SCAN, then r²SCAN+rVV10, then PBEsol, with the search for lower states, in our DFT code, 15 runs (110 to 111 atoms): 50 to 531 s each on 8 vCPUs (AMD EPYC, AMD EPYC 9755, Intel Xeon).", "single points in HSE06, then DD-PBE0, with the search for lower states, in our DFT code, 3 runs (110 atoms): 14 to 17 s each on one H200.", "relaxations of the film with the guest taken out, in r²SCAN at the searches' cutoff, in our DFT code, 4 runs (110 atoms): 257 to 547 s each on 4 vCPUs (AMD EPYC 9755).", "single points in r²SCAN, with the search for lower states, in our DFT code, 3 runs (110 atoms): 85 to 147 s each on 8 vCPUs (AMD EPYC 9755).", "single points in HSE06, then DD-PBE0, with the search for lower states, in our DFT code, 12 runs (111 atoms): 18 to 34 s each on one H100.", "the free atom in r²SCAN, in our DFT code (1 atoms): 193 s on 8 vCPUs (AMD EPYC).", "the free atom in r²SCAN+rVV10, in our DFT code (1 atoms): 156 s on 8 vCPUs (AMD EPYC).", "the free atom in PBEsol, in our DFT code (1 atoms): 48 s on 8 vCPUs (AMD EPYC).", "the free atom in HSE06, in our DFT code (1 atoms): 116 s on 8 vCPUs (AMD EPYC).", "the free atom in DD-PBE0, in our DFT code (1 atoms): 247 s on 8 vCPUs (Intel Xeon).", "the guest's own crystal, relaxed in r²SCAN, in our DFT code (2 atoms): 9 s on 8 vCPUs (AMD EPYC).", "the guest's own crystal, relaxed in r²SCAN+rVV10, in our DFT code (2 atoms): 16 s on 8 vCPUs (AMD EPYC).", "the guest's own crystal, relaxed in PBEsol, in our DFT code (2 atoms): 8 s on 8 vCPUs (AMD EPYC)."]}